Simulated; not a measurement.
{"material": "amorphous SiO₂/largely crystalline HfO₂ with an oxide layer of Ho", "family": "dipole layers between amorphous silica and largely crystalline hafnia", "design": {"dopant": "Ho", "codopant": null, "share": 50}, "added_cations_1e14_per_cm2": {"Ho": 7.26}, "method": "Learned potentials made this structure. NEP89 quenched the two films, and PET-MAD relaxed them, and then, with every mass set to 25 u, melted the middle of the stack at 5000 K, held it at 3200 K for 4.5 ps, cooled it to 1400 K in 9 ps and then to 100 K, and relaxed it. r²SCAN in our DFT code at 500 eV (PAW, Γ point, dipole correction) then relaxed it for up to 12 steps, towards 0.12 eV/Å. Atoms tagged 0 stayed where the potentials put them, and those tagged 2 moved as one body. The undoped stacks' and crystalline oxides' values were calculated beforehand in our DFT code, with the same PAW files. A threshold shift is the vacuum step of a blank, which is the same stack with a layer of HfO₂, less this stack's. The learned potential is poor for open 4f shells, so it melted Y in place of Ho, and only the DFT relaxation tells the two apart. There Ho is trivalent, with its 4f electrons held in the core, so their levels are left out of the gap.", "check_against_measurements": "This method missed its check: for six elements, differences between mean shifts were 0.32 V off, where 0.25 was allowed and predicting no change gives 0.44. That supports a large change's direction, and not its size. The other quantities are unchecked. No measured shift was compared for Ho.", "limits": "There is no silicon channel, gate metal or fixed charge, and the layer was put at the interface by hand. The potentials have no explicit long-range electrostatics. PET-MAD's energies favour large dipoles more than r²SCAN's do, so it probably exaggerates differences between layers. The slab's free faces can set its gap. The melt's height is fixed by an assumed volume for each oxide, which the added thickness mostly repeats.", "note": "This is one small glass. Its step scatters from glass to glass by 0.6 to 1.2 V, depending on the layer, so only the mean of many is a prediction. A state's shares are as our DFT code divides it among the atoms, and another division would give other shares.", "caution": "Some of these results are doubtful; see the notes after them.", "zero_of_the_shifts": "The blank only adds HfO₂ to HfO₂, which should shift nothing, yet its vacuum step lies 0.26 ± 0.05 V from that of the stack with no layer, for an unknown cause. So the zero of these shifts is unsure by about that much, and those from the blank were mostly more negative than the measured ones.", "threshold_shift_of_all_cells_V": {"mean": -0.288, "standard_error": 0.065, "cells": 128, "mean_from_the_stack_with_no_layer": -0.023}, "r2SCAN": {"vacuum_step_hafnia_less_silica_eV": 0.19, "slab_gap_eV": 3.82, "highest_filled_state_shares": {"O": 0.93, "Si": 0.0, "Hf": 0.01, "Ho": 0.06}, "lowest_empty_state_shares": {"O": 0.62, "Si": 0.36, "Hf": 0.0, "Ho": 0.02}, "threshold_shift_V": -1.809, "largest_force_left_eV_per_angstrom": 0.076, "dopants": {"Ho": {"effective_coordination_number": 5.27, "oxygen_bond_angstrom": 2.234, "share_of_its_oxygens_on_Si": 0.52, "share_of_its_oxygens_on_Hf": 0.41}}, "Si_O_Si_bridges": 42, "oxygens_on_one_Si": 12, "O_O_bonds": 0}, "structure_from_the_learned_potentials": {"cell_angstrom": [10.5, 10.5, 30.0], "elements": "O O O O O O Si Si O Si Si O Si Si O O O Si O O O O O Si O Si O O O O O O Si O O Si Si Si O Si O O O O Si O O O Si O O Si Si Si O Si O O O Si O Si O O O Si O O O Si O O O Hf O Hf O O Hf O O O O O Hf Hf O O O O O O Hf O Hf O O O O Hf O O O O O O Hf Hf Hf Hf O O Hf O O O Hf Hf O O O Hf O O O Hf Hf Hf O Hf O O O Hf Hf O O Hf O O O O O Hf Ho O Ho O O O O O Ho Ho Ho O O O O Ho Ho Ho O O", "tags": "01001011010111000000111110000110010111011001010100001110001000111111111121122112221212221211211211112221111212112222212221212222212112111211211111111111111111111111", "positions_angstrom": [[6.141, 8.973, 7.764], [10.002, 2.428, 13.228], [9.391, 1.949, 9.524], [10.166, 5.298, 6.718], [1.086, 7.862, 10.344], [6.963, 2.756, 8.877], [8.355, 3.205, 9.654], [1.243, 9.843, 13.43], [1.742, 6.793, 5.946], [4.705, 8.746, 10.854], [8.683, 5.002, 7.324], [8.851, 0.589, 11.595], [8.681, 2.02, 12.391], [3.586, 8.062, 13.435], [5.403, 3.307, 6.919], [3.148, 7.397, 8.123], [1.824, 9.548, 8.448], [3.17, 6.574, 6.718], [3.683, 3.306, 8.897], [4.172, 9.455, 9.514], [6.041, 9.361, 11.512], [7.367, 1.973, 13.317], [9.206, 7.367, 11.251], [3.452, 3.573, 10.57], [5.154, 7.154, 10.632], [0.199, 6.823, 6.469], [8.494, 9.266, 7.04], [4.538, 7.1, 5.99], [6.724, 8.22, 5.469], [4.463, 1.099, 13.305], [3.494, 6.459, 13.111], [7.877, 6.436, 7.103], [0.592, 8.653, 9.034], [4.843, 4.323, 11.093], [10.077, 9.801, 9.518], [9.042, 0.42, 9.974], [0.198, 7.621, 11.689], [7.524, 7.103, 14.776], [7.638, 0.006, 9.279], [1.6, 4.438, 15.819], [5.242, 8.0, 18.691], [3.407, 5.007, 6.97], [8.854, 4.558, 8.898], [0.91, 6.404, 12.473], [5.357, 8.448, 6.408], [0.7, 5.661, 16.503], [4.016, 9.436, 6.75], [2.061, 0.193, 12.337], [8.147, 7.855, 6.258], [7.968, 3.675, 6.639], [6.979, 1.038, 6.931], [7.304, 10.127, 7.752], [3.08, 1.43, 12.611], [5.595, 5.613, 10.346], [6.719, 7.107, 16.194], [4.506, 4.257, 7.886], [0.11, 7.644, 7.871], [5.345, 5.358, 8.799], [6.846, 6.035, 13.726], [3.329, 9.028, 8.198], [9.567, 7.525, 5.49], [6.842, 2.643, 7.267], [8.242, 3.22, 11.307], [0.664, 0.443, 14.506], [3.263, 9.479, 17.13], [0.734, 2.088, 14.258], [4.906, 8.622, 14.122], [2.234, 8.733, 14.199], [6.996, 5.485, 11.056], [2.196, 5.497, 12.808], [0.167, 8.935, 12.677], [3.326, 2.096, 11.144], [10.355, 3.551, 24.529], [3.373, 9.275, 19.161], [8.597, 10.35, 18.942], [10.353, 10.241, 23.004], [5.103, 9.123, 22.716], [6.854, 7.756, 20.748], [5.117, 6.55, 20.287], [5.102, 6.401, 22.517], [5.104, 3.872, 22.707], [6.851, 3.552, 24.526], [10.38, 2.504, 20.815], [8.603, 9.126, 22.711], [5.057, 1.409, 20.333], [6.853, 4.99, 22.997], [10.356, 6.357, 24.469], [10.351, 1.108, 24.48], [6.793, 2.407, 20.429], [1.602, 9.122, 22.712], [10.254, 5.226, 20.886], [1.562, 5.207, 19.022], [1.602, 7.649, 24.101], [10.317, 8.404, 17.112], [3.257, 3.934, 19.066], [8.604, 3.876, 22.715], [3.45, 7.754, 20.585], [8.825, 2.704, 18.834], [5.899, 0.289, 15.729], [6.881, 9.189, 19.375], [5.111, 1.15, 22.52], [8.603, 6.404, 22.514], [3.35, 8.797, 24.531], [6.89, 10.472, 20.92], [3.338, 2.552, 20.605], [4.77, 2.557, 18.51], [9.384, 6.676, 17.083], [1.603, 2.402, 24.105], [8.566, 6.54, 20.381], [5.102, 7.65, 24.104], [8.946, 5.321, 18.6], [8.99, 6.573, 15.176], [10.355, 4.988, 22.998], [3.354, 6.355, 24.473], [1.608, 6.399, 22.515], [10.351, 8.799, 24.528], [3.353, 10.236, 23.003], [10.365, 9.228, 19.097], [6.852, 6.358, 24.472], [6.853, 8.8, 24.529], [8.604, 1.156, 22.52], [1.591, 1.36, 20.417], [1.605, 3.869, 22.711], [6.9, 5.257, 20.68], [3.354, 3.549, 24.528], [3.354, 4.987, 22.998], [8.602, 7.654, 24.099], [5.105, 2.404, 24.102], [3.356, 1.107, 24.472], [8.614, 1.361, 20.384], [1.599, 1.149, 22.522], [3.772, 7.049, 15.97], [3.414, 5.226, 20.802], [6.853, 10.242, 23.004], [10.414, 3.865, 19.333], [3.358, 0.025, 20.832], [4.914, 5.265, 18.653], [8.604, 2.403, 24.106], [1.534, 10.418, 18.988], [1.524, 2.71, 18.829], [6.858, 1.109, 24.48], [10.322, 10.48, 20.857], [6.438, 3.696, 16.704], [1.683, 6.638, 20.39], [7.285, 7.504, 11.939], [2.165, 2.391, 13.557], [6.316, 4.021, 12.969], [10.343, 7.73, 20.443], [0.712, 3.032, 15.584], [4.979, 3.819, 14.527], [1.777, 7.912, 18.75], [8.373, 7.785, 18.673], [5.006, 2.218, 16.172], [5.141, 8.8, 16.397], [5.045, 5.362, 16.14], [7.59, 8.502, 13.941], [2.42, 4.535, 11.454], [3.514, 8.673, 11.925], [1.913, 4.88, 14.269], [6.258, 10.422, 13.618], [6.881, 3.852, 18.785], [1.926, 7.891, 16.499], [2.976, 4.122, 16.687], [5.228, 10.432, 18.932]]}, "structure_after_r2SCAN": {"cell_angstrom": [10.5, 10.5, 30.0], "elements": "O O O O O O Si Si O Si Si O Si Si O O O Si O O O O O Si O Si O O O O O O Si O O Si Si Si O Si O O O O Si O O O Si O O Si Si Si O Si O O O Si O Si O O O Si O O O Si O O O Hf O Hf O O Hf O O O O O Hf Hf O O O O O O Hf O Hf O O O O Hf O O O O O O Hf Hf Hf Hf O O Hf O O O Hf Hf O O O Hf O O O Hf Hf Hf O Hf O O O Hf Hf O O Hf O O O O O Hf Ho O Ho O O O O O Ho Ho Ho O O O O Ho Ho Ho O O", "tags": "01001011010111000000111110000110010111011001010100001110001000111111111121122112221212221211211211112221111212112222212221212222212112111211211111111111111111111111", "positions_angstrom": [[6.141, 8.973, 7.764], [9.982, 2.338, 13.182], [9.391, 1.949, 9.524], [10.166, 5.298, 6.718], [1.066, 7.816, 10.321], [6.963, 2.756, 8.877], [8.35, 3.206, 9.667], [1.162, 9.7, 13.32], [1.742, 6.793, 5.946], [4.706, 8.691, 10.831], [8.683, 5.002, 7.324], [8.828, 0.533, 11.582], [8.639, 1.948, 12.386], [3.535, 7.926, 13.344], [5.403, 3.307, 6.919], [3.148, 7.397, 8.123], [1.824, 9.548, 8.448], [3.17, 6.574, 6.718], [3.683, 3.306, 8.897], [4.172, 9.455, 9.514], [6.071, 9.263, 11.456], [7.312, 1.868, 13.287], [9.131, 7.291, 11.068], [3.396, 3.498, 10.543], [5.135, 7.092, 10.622], [0.199, 6.823, 6.469], [8.494, 9.266, 7.04], [4.538, 7.1, 5.99], [6.724, 8.22, 5.469], [4.425, 0.86, 13.157], [3.344, 6.358, 12.925], [7.877, 6.436, 7.103], [0.592, 8.653, 9.034], [4.762, 4.275, 11.095], [10.077, 9.801, 9.518], [9.043, 0.416, 9.97], [0.099, 7.501, 11.598], [7.412, 6.893, 14.684], [7.638, 0.006, 9.279], [1.6, 4.228, 15.663], [5.158, 7.614, 18.467], [3.407, 5.007, 6.97], [8.854, 4.558, 8.898], [0.74, 6.24, 12.377], [5.357, 8.448, 6.408], [0.721, 5.457, 16.318], [4.016, 9.436, 6.75], [1.946, 0.067, 12.207], [8.147, 7.855, 6.258], [7.968, 3.675, 6.639], [6.979, 1.038, 6.931], [7.304, 10.127, 7.752], [3.032, 1.25, 12.521], [5.548, 5.546, 10.358], [6.554, 6.897, 16.055], [4.506, 4.257, 7.886], [0.11, 7.644, 7.871], [5.345, 5.358, 8.799], [6.724, 5.9, 13.58], [3.329, 9.028, 8.198], [9.567, 7.525, 5.49], [6.842, 2.643, 7.267], [8.216, 3.163, 11.313], [0.572, 0.274, 14.409], [3.182, 9.184, 16.941], [0.696, 1.911, 14.196], [4.88, 8.474, 13.994], [2.174, 8.608, 14.074], [6.967, 5.376, 11.002], [2.067, 5.376, 12.678], [0.058, 8.784, 12.621], [3.28, 2.015, 11.1], [10.321, 3.134, 24.278], [3.337, 8.868, 18.962], [8.554, 9.947, 18.704], [10.32, 9.825, 22.752], [5.07, 8.706, 22.465], [6.808, 7.355, 20.507], [5.073, 6.163, 20.063], [5.069, 5.984, 22.266], [5.07, 3.455, 22.456], [6.818, 3.135, 24.275], [10.342, 2.095, 20.559], [8.57, 8.71, 22.459], [5.041, 1.005, 20.079], [6.82, 4.573, 22.746], [10.322, 5.941, 24.217], [10.318, 0.691, 24.229], [6.759, 2.012, 20.181], [1.569, 8.705, 22.46], [10.213, 4.811, 20.634], [1.521, 4.802, 18.788], [1.569, 7.232, 23.849], [10.259, 8.099, 16.891], [3.224, 3.547, 18.853], [8.571, 3.46, 22.463], [3.398, 7.349, 20.375], [8.777, 2.297, 18.583], [5.829, 0.094, 15.593], [6.844, 8.778, 19.136], [5.077, 0.734, 22.268], [8.57, 5.987, 22.263], [3.317, 8.381, 24.279], [6.843, 10.071, 20.66], [3.324, 2.147, 20.36], [4.773, 2.207, 18.259], [9.392, 6.332, 16.915], [1.57, 1.986, 23.854], [8.528, 6.122, 20.15], [5.069, 7.234, 23.852], [8.917, 4.918, 18.364], [8.838, 6.238, 15.058], [10.322, 4.571, 22.746], [3.32, 5.938, 24.221], [1.574, 5.982, 22.263], [10.318, 8.382, 24.276], [3.32, 9.819, 22.751], [10.331, 8.851, 18.886], [6.819, 5.941, 24.22], [6.82, 8.383, 24.278], [8.571, 0.74, 22.268], [1.564, 0.967, 20.179], [1.572, 3.453, 22.459], [6.862, 4.852, 20.421], [3.321, 3.132, 24.276], [3.321, 4.571, 22.746], [8.569, 7.237, 23.848], [5.071, 1.987, 23.85], [3.322, 0.69, 24.22], [8.571, 0.957, 20.135], [1.566, 0.733, 22.271], [3.698, 6.829, 15.68], [3.382, 4.821, 20.555], [6.82, 9.825, 22.753], [10.374, 3.446, 19.085], [3.339, -0.374, 20.583], [4.874, 4.903, 18.416], [8.57, 1.987, 23.855], [1.492, 10.024, 18.77], [1.507, 2.311, 18.588], [6.824, 0.692, 24.228], [10.28, 10.079, 20.615], [6.435, 3.468, 16.48], [1.636, 6.23, 20.149], [7.25, 7.387, 11.877], [2.156, 2.172, 13.538], [6.256, 3.891, 12.914], [10.307, 7.316, 20.188], [0.67, 2.85, 15.518], [4.886, 3.667, 14.399], [1.748, 7.518, 18.508], [8.335, 7.378, 18.455], [4.981, 2.032, 15.982], [5.066, 8.608, 16.234], [4.967, 5.16, 16.087], [7.557, 8.311, 13.883], [2.287, 4.43, 11.319], [3.492, 8.614, 11.86], [1.85, 4.669, 14.103], [6.254, 10.269, 13.542], [6.871, 3.474, 18.566], [1.861, 7.654, 16.284], [2.97, 3.874, 16.5], [5.204, 10.038, 18.655]]}, "notes_on_the_results": {"known_limit": "Where our DFT code holds a lanthanide's 4f shell in the core, it uses pslibrary's PAW files with an added f projector. That projector was set by agreement with VASP, so a repeat in VASP isn't wholly independent. "}, "run_times": ["melt and quench of 2 cells with the learned potential PET-MAD, 64 runs (164 atoms): 2,412 to 5,199 s each on 4 vCPUs (AMD EPYC, Intel Xeon).", "r²SCAN relaxation in our DFT code, 128 runs (164 atoms): 117 to 1,041 s each on 16 vCPUs (AMD EPYC, Intel Xeon).", "HSE06 single point in our DFT code, 4 runs (164 atoms): 493 to 879 s each on 16 vCPUs (AMD EPYC, Intel Xeon)."]}